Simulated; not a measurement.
{"formula": "ZnScInS3", "space_group": "Cmcm", "property": "refractive index and optical absorption", "method": {"name": "r²SCAN by independent particles, moved to HSE06's gap, without excitons, local fields, phonons or spin–orbit coupling", "program": "dft", "known_error": "In our tests on 54 crystals with direct gaps over 1.2 eV, it missed the refractive index measured below the gap by 3% on average, while Abbe numbers were about a quarter too high, and absorption near the edge was often only half the measured."}, "notes": ["The onsets share the error of HSE06's gap. In our tests on 150 semiconductors to which it gave 1 to 4 eV, HSE06 missed the measured gap by 0.3 eV on average, and was up to about 1 eV too narrow in ionic ones.", "Coordinates of k are in the reciprocal axes of the conventional cell.", "The remaining notes are on the crystal's structure and ground state.", "The gap in r²SCAN is typically 20 to 30% too narrow, by our tests."], "values": {"refractive_index_at_long_wavelengths": 2.68, "electronic_permittivity": 7.19, "refractive_index_at_589_nm": 2.93, "refractive_index_at_589_nm_by_polarisation": {"along a": 2.93, "along b": 2.96, "along c": 2.91}, "birefringence_at_long_wavelengths": 0.027, "birefringence_at_589_nm": 0.048, "abbe_number": null, "onset_of_direct_absorption_at_1_per_μm_eV": 2.64, "onset_above_band_gap_eV": 0.58, "onset_of_direct_absorption_at_10_per_μm_eV": 3.25, "direct_absorption_at_589_nm_per_μm": 0, "efficiency_of_an_ideal_solar_cell_0.5_μm_thick_by_direct_absorption_percent": 8.5}, "structure": {"cell": {"a": 3.784, "b": 14.075, "c": 10.049}, "sites": [["Zn", "4c", 0, 0.4581, 0.25], ["Sc", "4a", 0, 0, 0], ["In", "4c", 0, 0.7406, 0.25], ["S", "4c", 0, 0.0595, 0.25], ["S", "8f", 0, 0.3784, 0.0521]], "relaxed_in": "r²SCAN", "starting_structure": "a calculated one from the Open Quantum Materials Database"}, "ground_state": {"method": "r²SCAN", "program": "dft", "energy_above_hull_meV_per_atom": 94, "magnetic_order": "none"}, "notes_on_the_results": {"notes": ["Every transition is moved up by 0.61 eV, which makes the least direct gap 2.37 eV, as in HSE06. The band gap in HSE06 is 2.06 eV, and without phonons nothing is absorbed between the two.", "The transition across r²SCAN's least direct gap, at the zone-boundary point k = (0, 1, 0), is weak: its Kane energy 2|p|²/m is 0.13 eV, as a mean over polarisations (0.00 along a, 0.38 along b and 0.00 along c). The first transition at that point whose mean Kane energy is 1 eV or more lies 0.78 eV higher.", "Some polarisation reaches 1 per μm at 2.54 eV, and at 3.16 eV all of them do, a spread of 0.62 eV. By axis, it is first reached at 3.16 eV along a, 2.56 eV along b and 2.54 eV along c.", "Up to 9 eV, the mean ε₂, smoothed by 0.1 eV, has a peak of 12 at 4.5 eV.", "The mean index rises by 0.2583 from 656 to 486 nm, for an Abbe number of 7.5, which doesn't count, since the crystal absorbs at or near those wavelengths.", "Sunlight (AM1.5G) offers 13.3 mA/cm² above the band gap of 2.06 eV, of which a film 500 nm thick on a mirror, with no reflection at its front, absorbs 5.3 by direct transitions. With only the radiative loss of a perfect absorber with that gap, a film's efficiency would be 8.5%. With so indirect a gap a real film also absorbs with a phonon's help, as silicon does, and could be far more efficient."]}, "run_times": {"this_property": ["HSE06 single point with band energies (12 atoms, 48 k-points, bands at 1 k-point): 19 s on 16 vCPUs (AMD EPYC).", "r²SCAN single point with independent-particle optics (12 atoms, 81 k-points, 115 bands, k·p interpolation between the k-points): 62 s on 4 vCPUs (AMD EPYC).", "r²SCAN single point with independent-particle optics (12 atoms, 81 k-points, 1 k-point for the optics, 31 empty bands): 17 s on 4 vCPUs (AMD EPYC).", "Together these used 10 vCPU-minutes."]}}